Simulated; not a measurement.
{"formula": "Sc4BBrCl4", "space_group": "C2/m", "property": "band gap", "method": {"name": "HSE06, without phonons or spin–orbit coupling", "program": "dft", "known_error": "In our tests HSE06 closed several narrow gaps, of up to 0.3 eV, and an optical one of 0.75 eV. A zero can also be false where the real crystal has a lower symmetry."}, "notes": ["The calculation keeps the crystal's symmetry, so it could miss a gap that needs orbitals or charges to order, or atoms to pair."], "values": {"band_gap_eV": 0.0}, "structure": {"cell": {"a": 16.094, "b": 3.607, "c": 7.622, "beta": 103.85}, "sites": [["Sc", "4i", 0.146, 0, 0.0775], ["Sc", "4i", 0.5009, 0, 0.2048], ["B", "2a", 0, 0, 0], ["Br", "2c", 0, 0, 0.5], ["Cl", "4i", 0.329, 0, 0.1533], ["Cl", "4i", 0.3323, 0, 0.6771]], "relaxed_in": "r²SCAN", "starting_structure": "a calculated one from the Open Quantum Materials Database"}, "ground_state": {"method": "r²SCAN", "program": "dft", "energy_above_hull_meV_per_atom": 0, "band_gap_eV": 0.0, "magnetic_order": "none"}, "run_times": {"this_property": ["HSE06 single point with band energies (10 atoms, 80 k-points, bands at 12 k-points): 40 s on 16 vCPUs (Intel Xeon)."]}}